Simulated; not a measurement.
{"formula": "La3MgGa2", "space_group": "P4/mmm", "property": "orbital make-up of the electronic states", "method": {"name": "r²SCAN, with Löwdin's projections of the states", "program": "our DFT code", "known_error": "In our tests on 61 crystals, our DFT code and VASP agreed within 0.05 eV on a centre and 1 point on a share nine times in ten, but another choice of orbitals often changes a share by 10 to 60% of itself, and typically moves a centre by 0.1 eV, or by 0.3 for an early metal's d and 0.7 for a metal's p."}, "notes": ["Our DFT code projects the states on free atoms' orbitals, made orthogonal by Löwdin's method, and our own script averages over energy, so counts and shares are approximate.", "A shell's centre is the mean energy of the middle 80% of its filled states, over all its element's atoms, and its marks are the means around their 10% and 90% points. Its count includes its share of the bonds, so a formally empty shell has one too.", "Energies are from the Fermi level, and states are counted down to −12 eV, or −17 for La 5d, Ga 4s and Ga 4p. A shell may have gaps between its marks, so its centre is a mean and needn't be a level. Weight in a distant band can pull a mark far out, and the centre too.", "Densities of states are of both spins, and are converged to about 5%, except beside narrow peaks and in dips. Those at the Fermi level are averaged over about 0.1 eV, so beside a steep edge they take in its tail.", "The rest of the states lies in shells that aren't named, such as most elements' outer s, or in no orbital, as between the atoms. Most metals' empty p shells aren't projected on, so their neighbours' counts and shares take in part of that weight.", "The d shell of La is wide enough to take in part of the neighbours' states, so its weight in the filled states and at the Fermi level can be too high.", "The f shell of La is empty in the free atom, so its count is mixed in from other states, and its weight in the filled states and at the Fermi level depends much on the projection."], "caution": "The crystal's structure or ground state is in some doubt; see the notes after the results.", "values": {"filled_shells": {"La 5d": {"electrons_per_atom": 2.3, "centre_eV": -1.61, "lower_mark_eV": -5.0, "upper_mark_eV": -0.3}, "La 4f": {"electrons_per_atom": 0.2, "centre_eV": -0.89, "lower_mark_eV": -3.0, "upper_mark_eV": -0.1}, "Ga 4s": {"electrons_per_atom": 1.2, "centre_eV": -5.93, "lower_mark_eV": -6.6, "upper_mark_eV": -4.2}, "Ga 4p": {"electrons_per_atom": 1.9, "centre_eV": -1.45, "lower_mark_eV": -3.0, "upper_mark_eV": -0.3}}, "states_at_the_fermi_level_per_eV_per_atom": 0.63, "mean_states_per_eV_per_atom_in_ranges_from_the_fermi_level": {"−1.5 to 0 eV": 0.76, "−0.3 to 0 eV": 0.72, "0 to 0.3 eV": 0.75, "0 to 1.5 eV": 1.14}, "shares_at_the_fermi_level_percent": {"La 5d": 55, "Ga 4p": 21, "La 4f": 9, "Ga 4s": 2, "the rest": 14}, "states_at_the_fermi_level_per_eV_per_atom_of_its_element": {"La 5d": 0.7, "La 4f": 0.11, "Ga 4s": 0.037, "Ga 4p": 0.39}}, "structure": {"cell": {"a": 3.792, "c": 11.855}, "sites": [["La", "1a", 0, 0, 0], ["La", "2g", 0, 0, 0.3139], ["Mg", "1d", 0.5, 0.5, 0.5], ["Ga", "2h", 0.5, 0.5, 0.1652]], "relaxed_in": "r²SCAN", "starting_structure": "a calculated one from the Alexandria database"}, "ground_state": {"method": "r²SCAN", "program": "our DFT code", "energy_above_hull_meV_per_atom": 71, "magnetic_order": "none"}, "notes_on_the_results": {"notes": ["Within 1.5 eV of the Fermi level the density of states, per eV and atom and averaged over about 0.1 eV, is highest (1.88) at +0.95 eV. Within 1.5 eV of the Fermi level it is lowest (0.38) at +0.35 eV.", "The remaining notes are on the crystal's structure and ground state.", "Another structure of this formula, one from Alexandria in space group P-3m1, lies 10 meV per atom below the crystal."]}, "run_times": {"this_property": ["Our DFT code, r²SCAN single point with density of states (6 atoms, 243 k-points, 1,734-point k-mesh for the density of states): 30 s on 4 vCPUs (Intel Xeon)."]}}